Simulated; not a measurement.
{"material": "amorphous Al₀.₇Sc₀.₃O₁.₂₉N₀.₁₄ on GaN", "family": "amorphous insulators on GaN and silicon carbide", "design": {"channel": "GaN", "host": "Al", "guest": "Sc", "share": 0.3, "nitrogen": 0.1}, "what": "band alignment of amorphous Al₀.₇Sc₀.₃O₁.₂₉N₀.₁₄ on GaN(0001)", "method": "The line-up is the mean of 10 stacks in r²SCAN, and the insulator's edges are the median of 6 vibrating cells in dielectric-dependent PBE0. All were quenched with the learned potential PET-MAD. The channel's edges are HSE06's, with spin–orbit coupling. The code is our DFT code, but for the channel's lattice and spin–orbit shift and the permittivity, which are VASP's. The interfaces are abrupt, with no interlayer. A stack has a gap if r²SCAN gives it over 0.3 eV at its one k-point. The others are averaged in, and the barriers are unsound if they are the majority. VASP is version 6.6.1, in our patched build r9 for the channel, and our patched build r10 for the permittivity. Stacks and cells of the glass are tested by their structures, with limits of our own, and those that fail are left out of the means. A stack fails if no chain of bonds leads through its insulator, if it holds a molecule of N₂, or if it partly crystallised. A cell of the glass fails for either of the last two reasons, and also counts as partly crystallised if neighbouring cations' bond-order vectors q₆ overlap by over 0.5 on average. One with a bond between two anions is also run in r²SCAN on 2×2×2 k-points, and fails unless it has a gap of at least 0.5 eV there. Any that fail several tests are counted under only one. The method's own check against measurements was made without these tests. PET-MAD gives forces in two ways, as the gradient of its energy and by a quicker direct prediction, which needn't agree with it. The glass alone was quenched with the gradient. The stacks, and the glasses in the method's own check against measurements, were quenched with the direct forces. On average, the middles of the stacks' films are 88% as dense as the glass. The optical permittivity is from r²SCAN in VASP.", "check_against_measurements": {"summary": "Barriers for holes were compared with 18 photoemission values from three groups, mostly of simple oxides on GaN. A change of insulator within one group's values was 0.63 eV off, against 1.03 eV for predicting no change, but among the metal oxides alone it was hardly better than predicting no change. Barriers for electrons failed the same check (1.6 eV off, no better than no change), and oxynitrides, the interface's own dipole and the other properties are unchecked.", "properties": {"barrier for holes": {"bar": "missed, with an error in a change of 0.63 eV, where 0.5 was allowed and predicting no change gives 1.03", "least_change_taken_as_resolved": "0.65 eV"}}, "failed": {"barrier for electrons": "an error in a change of 1.63 eV, against a bar of 0.50 and 1.60 for predicting no change"}}, "known_limit": "Against 12 measured cases on GaN and SiC, ten of this method's conduction edges were within about 0.8 eV, as often high as low. MgO's was about 3 eV too low, and that of an oxide of Al and Ti 1.5 eV too high. So a change in the barrier for electrons between insulators was no better than predicting none.", "caveats": ["By our own rule, a cell is partly crystallised if its cations' strongest Bragg peak is over half a perfect crystal's. Glassy ones have 0.15 to 0.4 of it, and some lie between.", "The hybrid's gaps of these glasses can miss those of real films by about 2 eV either way. Silica's is 9.9 eV against a measured 8.9 (Afanas'ev and Stesmans, 2000), and MgO's barriers on GaN are 2.3 eV for holes and 0.1 for electrons, against a measured 1.2 and 2.8 (Supardan and colleagues, 2019)."], "against_photoemission": "This very pair wasn't compared. In the check's Al₂O₃ on GaN, the insulator's conduction edge over the channel's valence edge is 0.13 eV above the median of 3 series of measurements (whose values span 0.8 eV), and the barrier for holes is within 0.1 eV of the median of 2 series of measurements (whose values span 0.8 eV). Nitrogen moves the valence edge, and this design may miss by another amount.", "percent_of_stacks_with_a_gap": 100.0, "channel_gap_ev": 3.154, "values": {"electron_barrier_ev": 2.019, "hole_barrier_ev": 0.78, "insulator_gap_ev": 5.953, "density_g_cm3": 3.286, "optical_permittivity": 3.414}, "standard_errors_of_sampling": {"electron_barrier_ev": 0.126, "hole_barrier_ev": 0.118, "insulator_gap_ev": 0.083, "density_g_cm3": 0.031, "optical_permittivity": 0.022}, "tests_of_the_structures": {"stacks": {"calculated": 10, "passed": 10}, "cells_of_the_glass": {"calculated": 6, "passed": 6}}, "definitions": "The barrier for holes is the channel's valence edge less the insulator's, and that for electrons is the insulator's conduction edge less the channel's. By our own rule, the glass's valence edge passes over one filled level for every 20 anions, which in oxides usually puts it 0.2 to 0.7 eV under the highest, and with nitrogen can put it further. Its conduction edge passes over up to as many empty levels that are spread over fewer than ten atoms.", "run_times": ["r²SCAN and HSE06 on the channel's crystal in our DFT code (4 atoms): 11 s on 16 vCPUs (Intel Xeon).", "melt and quench of the insulator on the channel with PET-MAD, 10 runs (298 atoms): 1,016 to 2,719 s each on 16 vCPUs (AMD EPYC, Intel Xeon).", "r²SCAN relaxation of the stack in our DFT code, 10 runs (388 atoms): 263 to 767 s each on 16 vCPUs (AMD EPYC, Intel Xeon).", "melt, quench and vibrations of the glass with PET-MAD, on its energy's gradient, 6 runs (119 atoms): 4,510 to 4,880 s each on 4 vCPUs (Intel Xeon).", "r²SCAN relaxation of the glass in our DFT code, 6 runs (119 atoms): 80 to 255 s each on 16 vCPUs (AMD EPYC).", "levels of the glass in our DFT code, once with HSE06 and twice with dielectric-dependent PBE0, 6 runs (119 atoms): 183 to 265 s each on 16 vCPUs (AMD EPYC)."]}